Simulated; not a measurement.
{"formula": "Ca2YMgSe4", "space_group": "P2/m", "property": "orbital make-up of the electronic states", "method": {"name": "r²SCAN, with Löwdin's projections of the states", "program": "our DFT code", "known_error": "In our tests on 61 crystals, our DFT code and VASP agreed within 0.05 eV on a centre and 1 point on a share nine times in ten, but another choice of orbitals often changes a share by 10 to 60% of itself, and typically moves a centre by 0.1 eV, or by 0.3 for an early metal's d and 0.7 for a metal's p."}, "notes": ["Our DFT code projects the states on free atoms' orbitals, made orthogonal by Löwdin's method, and our own script averages over energy, so counts and shares are approximate.", "A shell's centre is the mean energy of the middle 80% of its filled states, over all its element's atoms, and its marks are the means around their 10% and 90% points. Its count includes its share of the bonds, so a formally empty shell has one too.", "Energies are from the Fermi level, and states are counted down to −17 eV. A shell may have gaps between its marks, so its centre is a mean and needn't be a level. Weight in a distant band can pull a mark far out, and the centre too.", "Densities of states are of both spins, and are converged to about 5%, except beside narrow peaks and in dips. Those at the Fermi level are averaged over about 0.1 eV, so beside a steep edge they take in its tail.", "The rest of the states lies in shells that aren't named, such as most elements' outer s, or in no orbital, as between the atoms. Most metals' empty p shells aren't projected on, so their neighbours' counts and shares take in part of that weight.", "The empty d shell of Ca is projected on for the shares, and not for the counts.", "The d shells of Ca and Y are wide enough to take in part of the neighbours' states, so their weight in the filled states and at the Fermi level can be too high.", "These states are calculated without spin–orbit coupling, which would split Se 4p."], "values": {"filled_shells": {"Y 4d": {"electrons_per_atom": 2.1, "centre_eV": null, "lower_mark_eV": null, "upper_mark_eV": -0.2}, "Se 4p": {"electrons_per_atom": 5.2, "centre_eV": -4.82, "lower_mark_eV": -6.2, "upper_mark_eV": -3.8}}, "states_at_the_fermi_level_per_eV_per_atom": 0.26, "mean_states_per_eV_per_atom_in_ranges_from_the_fermi_level": {"−1.5 to 0 eV": 0.083, "−0.3 to 0 eV": 0.22, "0 to 0.3 eV": 0.34, "0 to 1.5 eV": 0.53}, "shares_at_the_fermi_level_percent": {"Y 4d": 53, "Ca 3d": 30, "Se 4p": 7, "the rest": 11}, "states_at_the_fermi_level_per_eV_per_atom_of_its_element": {"Ca 3d": 0.31, "Y 4d": 1.11, "Se 4p": 0.035}}, "structure": {"cell": {"a": 7.085, "b": 4.062, "c": 7.102, "beta": 109.46}, "sites": [["Ca", "1a", 0, 0, 0], ["Ca", "1f", 0, 0.5, 0.5], ["Y", "1e", 0.5, 0.5, 0], ["Mg", "1g", 0.5, 0, 0.5], ["Se", "2m", 0.2592, 0, 0.7462], ["Se", "2n", 0.2675, 0.5, 0.2632]], "relaxed_in": "r²SCAN", "starting_structure": "a calculated one from the Alexandria database"}, "ground_state": {"method": "r²SCAN", "program": "our DFT code", "energy_above_hull_meV_per_atom": 63, "magnetic_order": "none"}, "notes_on_the_results": {"notes": ["Part of Y 4d lies far down, among the s bands, which pull its lower mark down to −12.1 eV, and can pull its centre too, which comes out at −4.42 eV, so neither is given as a value.", "Within 1.5 eV of the Fermi level the density of states, per eV and atom and averaged over about 0.1 eV, is highest (0.82) at +1.20 eV. Unaveraged, it is under 0.002, as in a gap or a very light band, from about −3.09 to −0.94 eV."]}, "run_times": {"this_property": ["Our DFT code, r²SCAN single point with density of states, 2 runs (8 atoms, 324 k-points, 1,600-point k-mesh for the density of states): 20 to 21 s each on 16 vCPUs (AMD EPYC).", "Of these, the runs added for the analysis of the shells (methods run: r²SCAN) used 5.3 vCPU-minutes.", "Of these, the runs added for the analysis of the Fermi level (methods run: r²SCAN) used 5.6 vCPU-minutes.", "A calculation may also rest on runs that weren't added for it."]}}